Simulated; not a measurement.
{"formula": "Nb4AuGaC2", "space_group": "P-6m2", "property": "Bader charges", "method": {"name": "r²SCAN, with Bader's analysis of the density", "program": "our DFT code", "known_error": "In our tests on over 100 crystals, our DFT code's and VASP's mean charges of an element differed by 0.01 e in the median, and by about 0.3 e at most, in perchlorates, where our DFT code's match a calculation with all the electrons."}, "notes": ["Sites are numbered by element in the order of the structure's list, and are given only where an element's atoms differ by 0.05 e or more.", "A Bader charge is not an oxidation state: in a salt it's usually smaller, and in an alloy it also counts how the atoms share the space.", "Our own script averages the atoms' charges, and gives any maximum of the density on a bond between two like atoms of a non-metal or metalloid to those atoms.", "Electrons between the atoms, as in an electride, count as an atom's unless the density has a maximum there.", "The values leave out spin–orbit coupling."], "structure": {"cell": {"a": 3.16, "c": 13.617}, "sites": [["Nb", "2g", 0, 0, 0.341], ["Nb", "2h", "1/3", "2/3", 0.1651], ["Au", "1a", 0, 0, 0], ["Ga", "1d", "1/3", "2/3", 0.5], ["C", "2i", "2/3", "1/3", 0.2515]], "relaxed_in": "r²SCAN", "starting_structure": "a calculated one from the Open Quantum Materials Database"}, "values": {"mean_charges_e": {"Nb": 1.38, "Au": -1.07, "Ga": -0.69, "C": -1.89}, "charges_of_unlike_sites_e": {"Nb1": 1.27, "Nb2": 1.5}, "mean_basin_volumes_Å3": {"Nb": 13.3, "Au": 22.6, "Ga": 19.6, "C": 11.2}}, "ground_state": {"method": "r²SCAN", "program": "our DFT code", "energy_above_hull_meV_per_atom": 0, "magnetic_order": "none"}, "run_times": {"this_property": ["Our DFT code, r²SCAN single point with Bader charges (8 atoms, 1,024 k-points): 30 s on 4 vCPUs (AMD EPYC)."]}}